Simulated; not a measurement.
{"formula": "RbAg2SbS4", "space_group": "P3_221", "property": "Mössbauer parameters", "of": {"nucleus": "121Sb"}, "method": {"name": "r²SCAN+rVV10", "program": "dft", "known_error": "In our tests its isomer shifts missed 16 measured ones by 0.5 mm/s on average, and its quadrupole couplings missed 83 measured ones of various elements, three of them Sb's, by 10% in the median."}, "notes": ["The parameters are for atoms at rest. Velocities are for the γ ray of 37.13 keV. The coupling is eQVzz, for the ground level's tabulated quadrupole moment Q of −543 mb (Stone, IAEA, INDC(NDS)-0833, 2021).", "The isomer shift is against InSb, from the density at the nucleus by a straight line that is fitted to the measured shifts of 16 sites. In our tests that line put InSb itself at +0.47 mm/s, and not at zero. How well it ranks similar crystals hasn't been tested.", "Spin–orbit coupling is left out, which can move the gradients at and beside Sb. In our tests it moved some heavy elements' by next to nothing, and Bi's in Bi₂Se₃ by over half.", "The remaining notes are on the crystal's structure and ground state.", "r²SCAN+rVV10 puts Cu's and Ag's filled d levels too high, so such a compound's gap is typically 0.6 to 1.1 eV too narrow, and can close."], "values": {"sites": {"Sb": {"isomer_shift_mm_per_s": 2.06, "quadrupole_coupling_mm_per_s": -0.46, "Vzz_1e21_V_per_m2": 1.05, "asymmetry": 0.28, "Vzz_axis": "at right angles to c"}}}, "structure": {"cell": {"a": 6.617, "c": 16.616}, "sites": [["Rb", "3a", 0.4462, 0, "2/3"], ["Ag", "6c", 0.0952, 0.3912, 0.5719], ["Sb", "3b", 0.2795, 0, "1/6"], ["S", "6c", 0.0189, 0.4969, 0.948], ["S", "6c", 0.0948, 0.7605, 0.5071]], "relaxed_in": "r²SCAN+rVV10", "starting_structure": "a measured one from the Crystallography Open Database"}, "ground_state": {"method": "r²SCAN+rVV10", "program": "dft", "energy_above_hull_meV_per_atom": 6, "magnetic_order": "none"}, "notes_on_the_results": {"notes": ["By Löwdin's projections, Sb's valence shell holds 1.36 s and 2.48 p electrons, of which the p orbital along the axis of Vzz holds 0.83 electrons, and the two across it 0.82 each on average. These counts move charge from anions to cations, so they compare only between sites with like neighbours, and to about 0.03 electron. In our tests an imbalance of under 0.2 electron followed the gradient poorly. In a few test crystals an s electron was worth about −19 mm/s of shift, and a p electron +1."]}, "run_times": {"this_property": ["r²SCAN+rVV10 single point with electric field gradients (24 atoms, 72 k-points): 20 s on 16 vCPUs (AMD EPYC).", "r²SCAN+rVV10 single point (24 atoms, 72 k-points): 25 s on 16 vCPUs (AMD EPYC).", "Together these used 12 vCPU-minutes."]}}